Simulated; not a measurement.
{"formula": "MnNi9Al2", "space_group": "P4/mmm", "property": "plasma frequency and Fermi velocity", "method": {"name": "r²SCAN", "program": "The DFT code and BoltzTraP2 26.3.1", "known_error": "In our tests on 28 metals, its plasma frequencies missed the measured ones by 13% in the median and were mostly too high, most of all in the magnets Fe and FeSn, at 1.7 and 2.6 times the measured."}, "notes": ["BoltzTraP2 interpolated the bands from 371 irreducible k-points. The sums over the Fermi surface are at 300 K, without spin–orbit coupling. The plasma frequency is Drude's, unscreened. All electrons are taken to have one mean free path λ, which isn't calculated. Correlations that make electrons heavier are left out.", "These are the figures of the magnetic order that is given, and can change much with that order.", "The remaining notes are on the crystal's structure and ground state.", "r²SCAN can give a metal moments that are too large, or that the real one lacks, and can choose the wrong order."], "values": {"plasma_frequency_eV": 4.21, "rms_fermi_velocity_1e5_m_per_s": 3.64, "resistivity_times_mean_free_path_1e-16_ohm_m2": 11.7, "lowest_plasma_frequency_eV": 3.79, "highest_plasma_frequency_eV": 4.41, "resistivity_times_mean_free_path_along_best_axis_1e-16_ohm_m2": 10.7, "resistivity_times_mean_free_path_along_worst_axis_1e-16_ohm_m2": 14.4, "spin_polarisation_of_current_percent": 41}, "structure": {"cell": {"a": 3.539, "c": 10.576}, "sites": [["Mn", "1a", 0, 0, 0], ["Ni", "1c", 0.5, 0.5, 0], ["Ni", "2e", 0, 0.5, 0.5], ["Ni", "2h", 0.5, 0.5, 0.3344], ["Ni", "4i", 0, 0.5, 0.1681], ["Al", "2g", 0, 0, 0.3341]], "relaxed_in": "r²SCAN", "starting_structure": "a calculated one from the Alexandria database"}, "ground_state": {"method": "r²SCAN", "program": "dft", "energy_above_hull_meV_per_atom": 8, "magnetic_order": "ferromagnetic"}, "notes_on_the_results": {"notes": ["The plasma frequency is 4.41 eV in the ab plane and 3.79 along c, with a root mean square of 4.21.", "The resistivity times λ is 10.7 × 10⁻¹⁶ Ω m² in the ab plane and 14.4 along c, with a harmonic mean of 11.7.", "The mean plasma frequency is 3.53 eV for the majority spin and 2.30 eV for the minority spin, which add in squares. In these sums the two spins have 0.19 and 0.37 states per eV and atom, with root-mean-square velocities of 5.20 and 2.45 × 10⁵ m/s. With one relaxation time, the current's spin polarisation is 41%, in favour of the majority spin."]}, "run_times": {"this_property": ["r²SCAN single point with band energies, 6 runs (12 atoms, 726 k-points, spin-polarised): from 12 s (bands at 186 k-points) to 86 s (bands at 320 k-points) on 16 vCPUs, summing to 3.3 min.", "BoltzTraP2, band interpolation and Boltzmann transport, 3 runs (12 atoms): from 9 s (20 bands, 72 irreducible k-points) to 16 s (22 bands, 371 irreducible k-points) on 4 vCPUs (Intel Xeon), summing to 36 s.", "Together these used 55 vCPU-minutes."]}}